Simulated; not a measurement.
{"fragment": "CH3C(CH)C(CH2)CH3", "formula": "C6H9", "face": "RuAl(110)", "about": "Part of a network of reactions for the thermal atomic layer deposition of RuAl on itself. The slab was cut from the crystal at rev-vdW-DF2's lattice (a = 2.993 Å), and is 6.3 Å thick, with its lowest 50% of atoms held and Al and Ru outermost. In rev-vdW-DF2 its surface energy is 42% above that of the lowest face that was tried, (100), at chemical potentials midway between those of the film's equilibria with its two neighbouring solids. In rev-vdW-DF2's tests of this slab with Cl, CO and an adatom, a finer k-mesh than the energies' moved an energy of adsorption by up to 0.007 eV (0.4%), a wider cell (where the site was the same) by 0.01 eV (0.6%), and more held layers by 0.05 eV (2.7%), where the percentages are of those energies' mean size. The clean slab has no moment in rev-vdW-DF2, but r²SCAN+rVV10 has a magnetic state that is 1 meV an atom lower, which isn't used.", "method": "Plane-wave PAW DFT. rev-vdW-DF2 made the structures and vibrations, from starts that learned potentials proposed, and r²SCAN+rVV10, optB88-vdW and RPBE are single points on those structures. optB88-vdW is close kin to rev-vdW-DF2, so their agreement shows little, and RPBE has no dispersion, so it binds large fragments too weakly. A star marks what is adsorbed. Each fragment is alone in its cell on a clean face, where a film that grows is crowded and rough. Energies are electronic, with no zero-point energy unless they say so. The slab is Al32Ru32, with its lowest 32 atoms held, in a cell of 1.01 nm² by 25 Å, with a dipole correction. Its k-mesh is 2×2 shifted for structures and 3×3 for energies, which are extrapolated from a Gaussian smearing of 0.2 eV. Each energy had a search for lower electronic states. rev-vdW-DF2's also tested for a magnet, and the other methods have spin only where it found one. Free molecules and solids were relaxed in rev-vdW-DF2 too, in cells and meshes of their own, and each method has one cutoff for them and the slab. Atoms count as bonded within 1.22 times the sum of their covalent radii plus 0.1 Å, and hollows of different stacking aren't told apart. Wavenumbers are with the slab held still, so by the reduced mass the stretch of a bond to one of its atoms is too low, by up to about half where that atom is much the lighter.", "search": "The learned potential PET-MAD relaxed 112 starts, which were made by docking it at random sites. It then tried 96 changes to the lowest. Another learned potential relaxed 144 more starts. DFT relaxed 5 of the proposed structures.", "known_errors": ["Against 9 binding energies of H, O and small molecules on Ru, Rh and Ir, derived from measurements, the mean absolute error was 0.33 eV (29% of the mean size) in rev-vdW-DF2, 0.49 (43%) in r²SCAN+rVV10, 0.33 (29%) in optB88-vdW and 0.29 (25%) in RPBE. In rev-vdW-DF2, all of them were too strong. RPBE's error is mostly that of NH₃ and two alkanes, which it binds too weakly or not at all. In rev-vdW-DF2, 7 differences between them of over 0.2 eV (0.61 on average) were 25% off, and 100% had the right sign. So rev-vdW-DF2 missed our pass mark (0.2 eV and 25%, with differences under 50% off and 85% right in sign). Trends between faces are barely tested. No measured case had a halogen, a precursor or a large ligand, or was on Mo or a compound.", "A random 75 early fragments were searched again, about three times as hard and from another seed. In rev-vdW-DF2 that found a state over 0.1 eV lower (3% of a mean formation energy) in 6 of them, by at most 0.8 eV. The larger ones among them had had about 50 to 65 starts on PET-MAD, where later ones have 112."], "first_starts_that_became_something_else_on_PET-MAD": {"CH3C(CH)C(CH)CH3* + H*": 1, "cyclo[C(CH3)C(CH3)CH2CH]*": 1}, "formation_energy_eV": {"reaction": "6 CH4(g) → CH3C(CH)C(CH2)CH3* + 7.5 H2(g)", "rev-vdW-DF2": 4.13, "r²SCAN+rVV10": 4.54, "optB88-vdW": 4.26, "RPBE": 6.35, "range": "2.22 eV, 46% of their mean size (0.41 eV without RPBE)", "signs": "agree"}, "in_rev-vdW-DF2": {"bonded": "C to 1 Al and 2 Ru; C to 1 Ru (×2); C to 1 Al and 1 Ru", "bonds_to_the_slab_Å": {"C1–Ru(s)": [2.1, 2.16], "C1–Al(s)": [2.21], "C3–Ru(s)": [2.24], "C8–Ru(s)": [2.23], "C9–Ru(s)": [2.23], "C9–Al(s)": [2.53]}, "own_bonds_Å": {"C1–C3": 1.47, "C3–C4": 1.51, "C3–C8": 1.43, "C8–C9": 1.46, "C8–C12": 1.51}, "bader_charge_e": -0.91, "bader_charges_e": {"C1": -0.6, "C3": -0.07, "C4": 0.0, "C8": -0.07, "C9": -0.31, "C12": 0.01}, "work_function_eV": {"clean": 4.91, "with_it": 4.05}, "d_band_centre_of_the_bonded_atoms_when_clean_eV": -0.83, "largest_move_of_a_slab_atom_Å": 0.32, "wavenumbers_cm-1": "88 101 123 187 192 204 219 309 325 380 427 458 486 526 558 710 718 736 895 963 982 989 996 1015 1100 1143 1187 1277 1348 1358 1367 1375 1408 1419 1429 1439 2720 2765 2907 2916 2943 2955 2973 3011 3022", "poses_and_their_eV_above_it_on_the_structures_mesh": [["C to 1 Al and 2 Ru; C to 1 Ru (×2); C to 1 Al and 1 Ru", 0.0], ["C to 1 Al and 2 Ru; C to 1 Al and 1 Ru (×2); C to 1 Ru", 0.11], ["C to 1 Al and 2 Ru; C to 1 Ru (×2); C to 1 Al and 1 Ru", 0.26], ["C to 1 Al and 2 Ru; C to 1 Ru (×3)", 0.35]], "structure_Å": "C1 0.00 0.00 1.54; H2 -0.77 0.62 2.07; C3 1.27 -0.11 2.27; C4 1.67 -1.40 2.96; H5 1.64 -1.22 4.05; H6 0.96 -2.20 2.72; H7 2.68 -1.75 2.72; C8 2.09 1.04 2.42; C9 1.62 2.34 1.96; H10 0.63 2.68 2.30; H11 2.37 3.16 2.12; C12 3.42 0.94 3.13; H13 3.24 0.88 4.22; H14 4.00 0.05 2.84; H15 4.04 1.83 2.94; Al(s) -1.18 0.96 -0.06; Ru(s) -0.29 -1.49 0.09; Ru(s) 1.51 0.88 0.28; Al(s) 0.50 3.37 -0.06"}, "run_times": ["a search for a fragment's poses with the learned potential PET-MAD (79 atoms): 629 s on 16 vCPUs (Intel Xeon).", "relaxations with a learned potential, and not DFT (79 atoms): 10 s on one shared H100.", "rev-vdW-DF2 relaxation of a slab, 6 runs (64 to 79 atoms): 22 to 760 s each on 16 vCPUs (AMD EPYC, Intel Xeon).", "rev-vdW-DF2 single point on a slab, with a search for lower electronic states, 3 runs (64 to 79 atoms): 15 to 615 s each on 16 vCPUs (AMD EPYC, Intel Xeon).", "r²SCAN+rVV10 single point on a slab, with a search for lower electronic states, 2 runs (64 to 79 atoms): 132 to 202 s each on 16 vCPUs (AMD EPYC, Intel Xeon).", "optB88-vdW single point on a slab, with a search for lower electronic states, 2 runs (64 to 79 atoms): 29 s each on 16 vCPUs (AMD EPYC).", "RPBE single point on a slab, with a search for lower electronic states, 2 runs (64 to 79 atoms): 24 to 40 s each on 16 vCPUs (AMD EPYC, Intel Xeon).", "rev-vdW-DF2 force constants of an adsorbate by finite differences in the DFT code, 3 runs (79 atoms): 311 to 431 s each on 16 vCPUs (AMD EPYC, Intel Xeon)."]}